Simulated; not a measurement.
{"formula": "ZnSc2S4", "space_group": "Fd-3m", "property": "relaxed structure and ground state", "method": {"name": "rVV10", "program": "VASP 6.6.1", "in_general": "The crystal is relaxed with density functional theory in VASP, a plane-wave PAW code, using rVV10, a nonlocal van der Waals functional, with spin. DFT starts from a learned potential's guess (PET-MAD or PET-OMat) where that lies near the starting structure, and from the starting structure too where the guess goes far. A few collinear magnetic orders are tried wherever a moment survives, and the relaxation keeps the starting symmetry unless such an order lowers it. All this is at 0 K, for perfectly ordered crystals, without zero-point energy, spin–orbit coupling or a Hubbard U. VASP gives the energies, forces and stresses, and our own optimiser moves the atoms and the cell, with the stress corrected for the finite cutoff."}, "structure": {"origin_choice": 2, "cell": {"a": 10.563}, "sites": [["Zn", "8a", 0.125, 0.125, 0.125], ["Sc", "16d", 0.5, 0.5, 0.5], ["S", "32e", 0.255, 0.255, 0.255]], "relaxed_in": "rVV10", "starting_structure": "a calculated one from the Materials Project", "before_relaxation": {"space_group": "Fd-3m", "origin_choice": 2, "cell": {"a": 10.5}, "sites": [["Zn", "8a", 0.125, 0.125, 0.125], ["Sc", "16d", 0.5, 0.5, 0.5], ["S", "32e", 0.2544, 0.2544, 0.2544]]}}, "values": {"volume_Å3_per_atom": 21.04, "density_g_per_cm3": 3.2, "formation_energy_eV_per_atom": -1.68, "band_gap_eV": 0.55, "least_direct_gap_eV": 0.55, "magnetic_order": "none"}, "notes_on_the_results": {"notes": ["Relaxed ZnSc₂S₄: space group Fd-3m, 14 atoms in the primitive cell, 21.04 Å³ per atom, 3.20 g/cm³", "Neighbours: Zn has 4 S at 2.38 Å [ZnS₄ tetrahedron]. Sc has 6 S at 2.59 Å [ScS₆ octahedron]. S has 1 Zn at 2.38 Å and 3 Sc at 2.59 Å. The shortest Sc–Sc distance is 3.73 Å.", "Formation energy: −1.680 eV per atom, from hcp Zn (space group P6_3/mmc), hcp Sc (space group P6_3/mmc) and orthorhombic S₈ (space group Fddd).", "Magnetism: no moments survive from a start with parallel spins.", "Band gap (rVV10): 0.55 eV, direct, at Γ."]}, "run_times": {"this_calculation": ["VASP, rVV10 single point, 2 runs (14 atoms): 98 s (16 k-points, spin-polarised, light settings) and 2.2 min (4×4×4 k-mesh) on 16 vCPUs (AMD EPYC).", "The learned potential PET-OMat, finite-difference Hessian to precondition DFT's relaxation (14 atoms): 11 s on 4 vCPUs (AMD EPYC).", "VASP, rVV10 relaxation (14 atoms, 3×3×3 k-mesh, 4 steps): 3.1 min on 16 vCPUs (AMD EPYC).", "VASP, rVV10 single point with band energies (14 atoms, 4×4×4 k-mesh, bands at 34 k-points): 3.7 min on 16 vCPUs (AMD EPYC).", "Together these used 2.9 vCPU-hours."]}}